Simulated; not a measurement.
{"formula": "HoAgPb", "space_group": "P6_3mc", "property": "band gap", "method": {"name": "HSE06, without phonons or spin–orbit coupling", "program": "our DFT code", "known_error": "In our tests HSE06 closed several narrow gaps, of up to 0.3 eV, and an optical one of 0.75 eV. A zero can also be false where the real crystal has a lower symmetry."}, "notes": ["The remaining notes are on the crystal's structure and ground state.", "Ho is calculated as trivalent, with its 4f electrons held in the core, so their moment and levels are left out. Its PAW file is pslibrary's, regenerated with an added f projector that was set by agreement with VASP.", "The ground state's values with spin–orbit coupling are our DFT code's without it, plus the changes that VASP finds in r²SCAN, since our DFT code can't add it with our PAW files that hold 4f electrons in the core."], "caution": "The crystal's structure or ground state is in some doubt; see the notes after the results.", "structure": {"cell": {"a": 4.753, "c": 7.481}, "sites": [["Ho", "2a", 0, 0, 0], ["Ag", "2b", "1/3", "2/3", 0.1788], ["Pb", "2b", "1/3", "2/3", 0.7802]], "relaxed_in": "r²SCAN", "starting_structure": "a calculated one from the Materials Project"}, "values": {"band_gap_eV": 0.0}, "ground_state": {"method": "r²SCAN", "program": "our DFT code", "energy_above_hull_meV_per_atom": 0, "band_gap_eV": 0.0, "band_gap_with_spin_orbit_eV": 0.0, "magnetic_order_without_4f_moments": "none"}, "notes_on_the_results": {"notes": ["The remaining notes are on the crystal's structure and ground state.", "Learned potentials relaxed some other structures of this formula and put them higher, and DFT didn't calculate them, so one may still be lower."]}, "run_times": {"this_property": ["Our DFT code, HSE06 single point with band energies (6 atoms, 144 k-points, bands at 2 k-points): 53 s on 16 vCPUs (AMD EPYC)."]}}